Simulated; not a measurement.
{"material": "amorphous Zr₆₅Hf₃₅ oxide", "family": "amorphous high-κ oxides", "design": {"base": "Zr", "second": "Hf", "second_percent": 35, "third": null, "third_percent": 0, "fourth": null, "fourth_percent": 0, "nitrogen": 0}, "nominal_atomic_percent": {"Hf": 11.67, "O": 66.67, "Zr": 21.67}, "method": "One cell of this glass, which learned potentials quenched from the melt and DFT then relaxed. One cell's values scatter about the glass's. Springs kept the hot anions from pairing. So fast a quench leaves more disorder than a real glass has, and the composition may really crystallise or unmix. VASP then calculated the cells in r²SCAN+rVV10 at one k-point, without spin. A cell counts as relaxed if no force is over 0.15 eV/Å. A learned potential proposes how the ions follow a strain or a field, and directions in which it slides are pinned. That can leave one cell's modulus a fifth too high. The moduli are Voigt's averages, an upper bound. Neighbours are counted within 1.32 times the cation's usual distance to its three nearest anions, and their means are over the cations. The mean bond length averages each kind of bond's median. The formation energy is from the elements' crystals and molecules, whose runs had their own cutoff and k-meshes, with no correction. The electrons' responses are plain r²SCAN's. The spectrum is of independent electrons on a finer mesh, with the empty bands raised by HSE06's shift. Tauc's line is fitted where α is 30,000 to 200,000 per cm, and no gap is given where it ends well below the cells' lowest transitions. The index is at 633 nm, from ε∞ in a finite field, with that spectrum's dispersion.", "check_against_measurements": {"summary": "Against measurements on dense films and bulk glasses of oxides and oxynitrides, this method's mean error, and its root-mean-square error in a change, were: density 1% low and 5% (45 cases); Young's modulus 18% low and 21% (29 cases); index 1% high and 3% (34 cases); dielectric constant κ 3% low and 37% (76 cases); Tauc gap 13% low and 23% (31 cases, and 1 with no value). Over amorphous materials of all sorts, they were 1% high and 2% for 50 bond lengths, and 1% high and 13% for 53 coordination numbers. No formation energy or thermal conductivity was compared.", "properties": {"density": {"bar": "met", "least_change_taken_as_resolved": "12%"}, "Young's modulus": {"bar": "missed, with an error in a change of 21% (23% among films), against a bar of 11% and 64% for predicting no change", "least_change_taken_as_resolved": "26%"}, "refractive index": {"bar": "missed, with an error in a change of 4.1% among films, against a bar of 3.5% and 19% for predicting no change", "least_change_taken_as_resolved": "7%"}, "dielectric constant κ": {"bar": "missed, with an error in a change of 37% (45% among films), against a bar of 15% and 90% for predicting no change", "least_change_taken_as_resolved": "57%"}, "Tauc gap": {"bar": "missed, with an error in a change of 23%, against a bar of 9% and 39% for predicting no change", "least_change_taken_as_resolved": "26%"}, "mean bond length": {"bar": "missed, with an error in a change of 2.7% among films, against a bar of 2% and 22% for predicting no change", "least_change_taken_as_resolved": "4%"}, "mean coordination number": {"bar": "missed, with an error in a change of 13% (15% among films), against a bar of 10% and 69% for predicting no change", "least_change_taken_as_resolved": "17%"}}}, "known_limit": "In the comparison with measurements, five of nine films with much La or Zr had a calculated κ of 1.6 to 1.8 times the measured one, though two of LaLuO₃ had a third too little. So a rise in κ that comes from adding either may not be real.", "atoms_in_the_cell": {"Hf": 12, "O": 68, "Zr": 22}, "density_g_per_cm3": 6.858, "youngs_modulus_gpa": 122.266, "mean_coordination": 6.382, "mean_bond_length_angstrom": 2.11, "formation_energy_ev_per_atom": -3.665, "bulk_modulus_gpa": 129.01, "shear_modulus_gpa": 45.552, "failures": [], "structure_from_the_learned_potential": {"cubic_cell_side_angstrom": 10.842, "positions_angstrom": {"Hf": [[5.033, 4.372, 0.447], [6.576, 7.771, 6.564], [6.582, 6.032, 9.176], [5.32, 10.192, 8.667], [1.527, 3.01, 1.219], [7.565, 2.48, 8.768], [2.188, 5.442, 3.903], [10.839, 2.936, 9.168], [5.946, 9.477, 3.353], [7.609, 4.468, 5.938], [7.309, 1.597, 4.595], [8.988, 8.357, 8.716]], "O": [[7.632, 2.345, 6.6], [7.365, 9.683, 2.03], [6.194, 3.318, 4.691], [6.866, 4.4, 7.909], [10.181, 7.021, 0.717], [6.074, 5.941, 5.401], [3.637, 4.323, 4.912], [9.525, 4.092, 6.764], [0.389, 4.376, 0.082], [2.131, 2.797, 9.876], [0.511, 1.528, 4.941], [9.4, 9.476, 10.369], [6.7, 0.699, 8.532], [7.239, 1.618, 2.569], [3.283, 3.463, 7.2], [4.264, 0.635, 10.061], [7.138, 8.181, 4.539], [1.805, 7.042, 10.218], [3.944, 8.718, 9.319], [2.61, 9.247, 6.652], [8.941, 0.453, 5.056], [0.639, 4.75, 8.428], [8.921, 3.015, 4.572], [2.507, 3.49, 2.989], [9.449, 1.625, 8.312], [10.784, 2.718, 2.464], [4.802, 10.575, 1.945], [0.212, 6.896, 5.279], [1.228, 9.962, 9.356], [7.918, 6.881, 1.743], [9.765, 0.177, 1.969], [5.893, 0.192, 4.736], [5.377, 9.359, 6.728], [10.753, 7.621, 8.005], [4.188, 4.52, 9.307], [7.778, 1.561, 10.774], [10.827, 9.426, 5.543], [3.533, 1.573, 4.74], [8.573, 6.507, 9.477], [5.349, 4.879, 2.519], [1.916, 0.849, 1.298], [4.067, 0.761, 7.532], [6.898, 8.119, 8.667], [8.524, 6.481, 6.629], [8.764, 4.087, 1.863], [5.182, 6.503, 10.649], [8.383, 9.0, 6.851], [5.663, 2.715, 9.969], [0.871, 4.419, 5.128], [2.552, 6.336, 7.884], [3.904, 9.356, 4.124], [0.6, 5.484, 2.561], [4.72, 2.542, 1.498], [8.446, 5.58, 4.189], [3.041, 8.587, 1.065], [2.94, 4.778, 0.778], [9.685, 8.764, 3.396], [6.087, 9.809, 10.572], [5.3, 6.589, 7.663], [9.044, 3.737, 9.702], [1.629, 10.172, 3.86], [2.968, 6.654, 5.399], [10.663, 1.761, 0.007], [0.634, 9.168, 1.457], [5.396, 7.737, 2.435], [6.981, 4.841, 10.812], [2.106, 7.383, 3.18], [0.834, 2.347, 7.284]], "Zr": [[10.62, 5.785, 6.975], [2.064, 2.751, 5.657], [6.659, 6.294, 3.235], [2.135, 8.359, 8.555], [1.239, 7.222, 1.309], [10.543, 10.775, 3.884], [5.859, 0.965, 0.492], [3.97, 5.442, 6.709], [9.991, 4.378, 3.485], [9.818, 1.996, 6.333], [1.776, 8.407, 4.999], [0.311, 10.631, 0.083], [2.824, 10.158, 2.249], [8.99, 8.668, 1.515], [4.549, 3.107, 3.476], [9.324, 8.108, 5.264], [4.051, 10.636, 5.736], [9.098, 5.302, 0.251], [2.244, 5.145, 9.666], [8.946, 2.007, 1.469], [3.886, 2.337, 8.915], [4.895, 8.339, 0.414]]}}, "structure_relaxed_by_dft": {"cubic_cell_side_angstrom": 10.824, "positions_angstrom": {"Hf": [[5.024, 4.36, 0.461], [6.574, 7.756, 6.548], [6.547, 6.032, 9.163], [5.316, 10.158, 8.643], [1.518, 3.011, 1.222], [7.541, 2.486, 8.767], [2.216, 5.425, 3.871], [10.817, 2.939, 9.156], [5.913, 9.445, 3.368], [7.59, 4.455, 5.934], [7.302, 1.587, 4.604], [8.969, 8.344, 8.696]], "O": [[7.624, 2.341, 6.591], [7.313, 9.655, 2.015], [6.193, 3.314, 4.691], [6.847, 4.393, 7.897], [10.164, 7.027, 0.727], [6.055, 5.924, 5.4], [3.642, 4.296, 4.904], [9.512, 4.088, 6.743], [0.384, 4.384, 0.088], [2.129, 2.811, 9.863], [0.519, 1.535, 4.939], [9.387, 9.456, 10.345], [6.655, 0.727, 8.495], [7.221, 1.624, 2.568], [3.273, 3.471, 7.204], [4.258, 0.625, 10.033], [7.127, 8.159, 4.531], [1.784, 7.025, 10.169], [3.948, 8.704, 9.308], [2.605, 9.209, 6.641], [8.928, 0.446, 5.039], [0.625, 4.754, 8.426], [8.9, 3.008, 4.57], [2.506, 3.472, 2.99], [9.427, 1.626, 8.317], [10.761, 2.703, 2.475], [4.78, 10.5, 1.914], [0.211, 6.886, 5.258], [1.224, 9.96, 9.331], [7.888, 6.874, 1.724], [9.737, 0.17, 1.941], [5.868, 0.204, 4.711], [5.378, 9.353, 6.693], [10.729, 7.613, 7.979], [4.213, 4.522, 9.298], [7.773, 1.541, 10.752], [10.815, 9.419, 5.518], [3.528, 1.571, 4.73], [8.542, 6.508, 9.466], [5.333, 4.857, 2.516], [1.91, 0.855, 1.302], [4.024, 0.757, 7.507], [6.874, 8.125, 8.644], [8.494, 6.484, 6.632], [8.754, 4.096, 1.877], [5.171, 6.498, 10.651], [8.372, 8.995, 6.833], [5.662, 2.702, 9.975], [0.884, 4.419, 5.111], [2.545, 6.32, 7.848], [3.892, 9.32, 4.111], [0.616, 5.454, 2.557], [4.69, 2.529, 1.496], [8.443, 5.577, 4.202], [3.056, 8.515, 1.06], [2.925, 4.806, 0.792], [9.66, 8.769, 3.376], [6.101, 9.804, 10.531], [5.286, 6.596, 7.653], [9.02, 3.741, 9.691], [1.639, 10.167, 3.868], [2.972, 6.631, 5.373], [10.659, 1.783, 0.022], [0.683, 9.162, 1.451], [5.386, 7.696, 2.458], [6.96, 4.829, 10.795], [2.099, 7.376, 3.164], [0.832, 2.349, 7.285]], "Zr": [[10.611, 5.779, 6.958], [2.063, 2.747, 5.647], [6.65, 6.265, 3.23], [2.139, 8.351, 8.542], [1.252, 7.172, 1.287], [10.536, 10.767, 3.87], [5.861, 0.95, 0.497], [3.985, 5.425, 6.682], [9.99, 4.373, 3.513], [9.803, 1.984, 6.333], [1.782, 8.381, 4.978], [0.302, 10.622, 0.085], [2.789, 10.108, 2.229], [8.958, 8.668, 1.503], [4.549, 3.073, 3.477], [9.31, 8.103, 5.247], [4.033, 10.61, 5.727], [9.076, 5.307, 0.261], [2.255, 5.134, 9.627], [8.928, 2.02, 1.465], [3.883, 2.321, 8.902], [4.92, 8.337, 0.443]]}}, "run_times": ["melt and quench on the learned potential PET-MAD-S 1.6 (with VASP's single points, to correct its pressure), 6 runs (99 to 102 atoms): 6,675 to 13,291 s each on 4 vCPUs (AMD EPYC).", "r²SCAN+rVV10 relaxation in VASP, 6 runs (99 to 102 atoms): 365 to 651 s each on 16 vCPUs (AMD EPYC).", "r²SCAN response to a field in VASP, 4 runs (99 to 102 atoms): 915 to 3,324 s each on 16 vCPUs (AMD EPYC, Intel Xeon).", "r²SCAN+rVV10 force constants in VASP, 4 runs (99 to 102 atoms): 515 to 628 s each on 16 vCPUs (AMD EPYC, Intel Xeon).", "r²SCAN+rVV10 elastic constants in VASP, 6 runs (99 to 102 atoms): 673 to 1,357 s each on 16 vCPUs (AMD EPYC, Intel Xeon).", "HSE06 levels in VASP, 4 runs (99 to 102 atoms): 175 to 256 s each on 16 vCPUs (AMD EPYC, Intel Xeon).", "r²SCAN optical spectrum in VASP, 4 runs (99 to 102 atoms): 704 to 1,111 s each on 16 vCPUs (AMD EPYC)."]}